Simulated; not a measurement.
{"formula": "Na3Pa2TaN6", "space_group": "C2/m", "property": "orbital make-up of the electronic states", "method": {"name": "r²SCAN, with Löwdin's projections of the states", "program": "our DFT code", "known_error": "In our tests on 61 crystals, our DFT code and VASP agreed within 0.05 eV on a centre and 1 point on a share nine times in ten, but another choice of orbitals often changes a share by 10 to 60% of itself, and typically moves a centre by 0.1 eV, or by 0.3 for an early metal's d and 0.7 for a metal's p."}, "notes": ["Our DFT code projects the states on free atoms' orbitals, made orthogonal by Löwdin's method, and our own script averages over energy, so counts and shares are approximate.", "A shell's centre is the mean energy of the middle 80% of its filled states, over all its element's atoms, and its marks are the means around their 10% and 90% points. Its count includes its share of the bonds, so a formally empty shell has one too.", "What a shell has below the lowest energy that is counted, as in the 2s bands of N, O and F, is left out, so its count can be short.", "Energies are from the valence-band top, and states are counted down to −12 eV. A shell may have gaps between its marks, so its centre is a mean and needn't be a level. Weight in a distant band can pull a mark far out, and the centre too.", "In reality the 5f states of Pa are much changed by spin–orbit coupling and by correlation, which are left out, so their figures are only a rough guide.", "The shares of the highest filled and the lowest empty state are means over any states that are degenerate with them. Those within 0.3 eV can differ, since a flatter band nearby can outweigh that state.", "The rest of the states lies in shells that aren't named, such as most elements' outer s, or in no orbital, as between the atoms. Most metals' empty p shells aren't projected on, so their neighbours' counts and shares take in part of that weight.", "The d shell of Pa is wide enough to take in part of the neighbours' states, so its weight in the filled states can be too high.", "These states are calculated without spin–orbit coupling, which would split Ta 5d.", "The remaining notes are on the crystal's structure and ground state.", "Few compounds of Pa have been made, so a missing competing phase is likelier than usual.", "The gap in r²SCAN is typically 20 to 30% too narrow, by our tests.", "With spin–orbit coupling a gap in r²SCAN is usually too narrow, so it needn't be nearer the real one than the gap without."], "values": {"filled_shells": {"Pa 6d": {"electrons_per_atom": 1.9, "centre_eV": -2.93, "lower_mark_eV": -5.5, "upper_mark_eV": -1.1}, "Pa 5f": {"electrons_per_atom": 1.6, "centre_eV": -1.45, "lower_mark_eV": -4.5, "upper_mark_eV": -0.3}, "Ta 5d": {"electrons_per_atom": 2.8, "centre_eV": -2.99, "lower_mark_eV": -5.8, "upper_mark_eV": -1.3}, "N 2p": {"electrons_per_atom": 4.0, "centre_eV": -2.0, "lower_mark_eV": -3.7, "upper_mark_eV": -0.4}}, "shares_within_0.3_eV_of_the_valence_band_top_percent": {"N 2p": 74, "Pa 5f": 13, "Pa 6d": 4, "Ta 5d": 1, "the rest": 8}, "shares_within_0.3_eV_of_the_conduction_band_bottom_percent": {"Pa 5f": 48, "Ta 5d": 34, "Pa 6d": 11, "N 2p": 3, "the rest": 3}, "shares_of_the_highest_filled_state_percent": {"N 2p": 84, "Pa 5f": 5, "Pa 6d": 2, "the rest": 10}, "shares_of_the_lowest_empty_state_percent": {"Pa 5f": 41, "Ta 5d": 41, "Pa 6d": 15, "the rest": 3}}, "structure": {"cell": {"a": 5.909, "b": 10.252, "c": 5.976, "beta": 108.9}, "sites": [["Na", "2a", 0, 0, 0], ["Na", "4g", 0, 0.3435, 0], ["Pa", "4h", 0, 0.1669, 0.5], ["Ta", "2d", 0, 0.5, 0.5], ["N", "4i", 0.2461, 0, 0.6875], ["N", "8j", 0.2191, 0.3428, 0.6885]], "relaxed_in": "r²SCAN", "starting_structure": "a calculated one from the Alexandria database"}, "ground_state": {"method": "r²SCAN", "program": "our DFT code", "energy_above_hull_meV_per_atom": 31, "magnetic_order": "none"}, "run_times": {"this_property": ["Our DFT code, r²SCAN single point with density of states (12 atoms, 5×5×5 k-mesh, 1,440-point k-mesh for the density of states): 27 s on 16 vCPUs (Intel Xeon)."]}}